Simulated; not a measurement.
{"formula": "LiBO2", "space_group": "P2_1/c", "property": "relaxed structure and ground state", "method": {"name": "MS2", "program": "VASP 6.6.1", "in_general": "The crystal is relaxed with density functional theory in VASP, a plane-wave PAW code, using MS2, a meta-GGA functional, with spin. DFT starts from a learned potential's guess (PET-MAD or PET-OMat) where that lies near the starting structure, and from the starting structure too where the guess goes far. A few collinear magnetic orders are tried wherever a moment survives, and the relaxation keeps the starting symmetry unless such an order lowers it. All this is at 0 K, for perfectly ordered crystals, without zero-point energy, spin–orbit coupling, a Hubbard U or long-range dispersion forces. VASP gives the energies, forces and stresses, and our own optimiser moves the atoms and the cell, with the stress corrected for the finite cutoff. In our tests, runs on one structure settled in states up to 0.17 eV per atom apart, and volumes were up to 8% too small."}, "values": {"volume_Å3_per_atom": 9.23, "density_g_per_cm3": 2.24, "formation_energy_eV_per_atom": -2.423, "band_gap_eV": 5.91, "least_direct_gap_eV": 5.91, "magnetic_order": "none"}, "structure": {"cell": {"a": 5.778, "b": 4.344, "c": 6.443, "beta": 114}, "sites": [["Li", "4e", 0.0634, 0.213, 0.1527], ["B", "4e", 0.3752, 0.677, 0.2261], ["O", "4e", 0.143, 0.7225, 0.679], ["O", "4e", 0.4129, 0.1437, 0.74]], "relaxed_in": "MS2", "starting_structure": "a measured one from the Crystallography Open Database", "before_relaxation": {"space_group": "P2_1/c", "cell": {"a": 5.838, "b": 4.348, "c": 6.449, "beta": 115.12}, "sites": [["Li", "4e", 0.0678, 0.2131, 0.1563], ["B", "4e", 0.3767, 0.6735, 0.228], ["O", "4e", 0.1452, 0.7259, 0.6831], ["O", "4e", 0.4154, 0.145, 0.7408]]}}, "measured": ["Measured at an unlisted temperature: a = 5.838 Å, b = 4.348 Å, c = 6.449 Å and β = 115.12° (Zachariasen, Acta Crystallographica 17, 749, 1964; COD 2310701). The relaxed volume is 0.3% smaller. In the measured cell, the relaxed fractional coordinates put every atom within 0.03 Å of its measured place."], "notes_on_the_results": {"notes": ["Relaxed LiBO₂: space group P2_1/c, 16 atoms in the primitive cell, 9.23 Å³ per atom, 2.24 g/cm³", "Neighbours: Li has 5 O (4 at 1.93 to 1.98 and 1 at 2.49 Å). B has 3 O (1 at 1.32, 1 at 1.39 and 1 at 1.41 Å). O1 has 1 B at 1.32 Å and 4 Li (3 at 1.93 to 1.98 and 1 at 2.49 Å). O2 has 2 B at 1.39 and 1.41 Å (132° apart) and 1 Li at 1.96 Å. The shortest Li–Li distance is 2.58 Å and Li–B 2.62 Å.", "Formation energy: −2.423 eV per atom, from bcc Li (space group Im-3m), α-rhombohedral B (space group R-3m) and O₂ molecules.", "Magnetism: no moments survive from a start with parallel spins.", "Band gap (MS2): 5.91 eV, direct, at Γ."]}, "run_times": {"this_calculation": ["VASP, MS2 single point, 2 runs (16 atoms): 2.5 min (36 k-points, spin-polarised, light settings) and 5.2 min (144 k-points) on 4 vCPUs.", "The learned potential PET-OMat, finite-difference Hessian to precondition DFT's relaxation (16 atoms): 9 s on 4 vCPUs (Intel Xeon).", "VASP, MS2 relaxation (16 atoms, 36 k-points, 5 steps): 3.3 min on 16 vCPUs (AMD EPYC).", "VASP, MS2 single point with band energies (16 atoms, 72 k-points, bands at 140 k-points): 7.2 min on 16 vCPUs (Intel Xeon).", "Together these used 3.3 vCPU-hours."]}}